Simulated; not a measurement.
{"formula": "MgZrV2O6", "space_group": "P1", "property": "relaxed structure and formation energy", "method": {"name": "r²SCAN+U (U = 1 eV on V)", "program": "dft", "known_error": "On oxides and halides with a U in our tests, it missed measured formation enthalpies by 0.03 eV per atom and volumes by 1% on average. Its competing phases and elements may have used any of our builds. Put on one zero, their energies agreed within 0.13 meV per atom in nine of ten, but about one magnetic run in fifty ended in another state."}, "notes": ["A learned potential took the relaxation's first steps, and DFT finished it. No distortion of lower symmetry was looked for, except any that an order of spins or orbitals brings, so the crystal may be unstable against one.", "The hull is built from a list of measured and predicted phases of these elements, in the same method. Most of those were relaxed by a learned potential and then loosely by DFT, which in a few left the potential's cell as it was.", "The energies of the metals with a U, and of O₂, F₂ and Cl₂, each have a shift that is fitted to measured formation enthalpies.", "A label such as V1 counts that element's sites, in the structure's order.", "Our list of phases has no other structure of this formula, so none was compared.", "Its gap is called direct or indirect in the zone of the magnetic cell, which is twice as large as the crystal's primitive cell and folds its bands.", "In our tests on oxides, the gap in r²SCAN with a U missed measured ones by 0.5 eV on average, and was about as often too wide as too narrow.", "r²SCAN+U can choose the wrong magnetic order, or give one to a crystal that really has none.", "With a U, an order of the d orbitals can distort a crystal far more than it really does."], "caution": "Some of these results are doubtful; see the notes after them.", "values": {"formation_energy_eV_per_atom": -2.967, "energy_above_hull_meV_per_atom": 75, "band_gap_eV": 1.4, "gap_is_direct": false, "least_direct_gap_eV": 1.43, "density_g_per_cm3": 4.82, "volume_Å3_per_atom": 10.8, "magnetic_order": "antiferromagnetic", "kind_of_order_is_decided_in_this_method": true, "net_moment_μB_per_formula_unit": 0.0, "dimensions_of_bonding": 3, "is_polar": true, "nearest_neighbours_Å": {"V–O": 1.94, "Zr–O": 2.03, "Mg–O": 2.04}, "neighbours": {"Mg": "6 O at 2.04 to 2.20 Å [MgO₆ octahedron, angles 76 to 106°]", "Zr": "6 O at 2.03 to 2.23 Å [ZrO₆ octahedron, angles 74 to 108°]", "V1 and V2": "6 O at 1.94 to 2.13 Å [VO₆ octahedron, angles 80 to 101°]", "O1, O2, O3, O4, O5 and O6": "2 V at 1.94 to 2.13 Å, 1 Mg at 2.04 to 2.20 Å and 1 Zr at 2.03 to 2.23 Å"}, "shortest_distances_of_other_pairs_Å": {"Zr–V": 2.89, "Mg–V": 2.91, "V–V": 3.72, "Mg–Zr": 3.73}, "lowest_mixture_of_other_formulas": [{"formula": "MgV2O4", "space_group": "I4_1/a", "share_of_atoms": 0.7, "formation_energy_eV_per_atom": -2.7, "structure_is_from": "the Materials Project"}, {"formula": "ZrO2", "space_group": "P2_1/c", "share_of_atoms": 0.3, "formation_energy_eV_per_atom": -3.841, "structure_is_from": "the Materials Project"}], "energy_above_that_mixture_meV_per_atom": 75}, "structure": {"cell": {"a": 5.148, "b": 5.184, "c": 5.496, "alpha": 91.14, "beta": 117.32, "gamma": 119.16}, "sites": [["Mg", "1a", 0, 0, 0], ["Zr", "1a", 0.0073, 0.5021, 0.508], ["V", "1a", 0.5829, 0.7987, 0.3733], ["V", "1a", 0.589, 0.2978, 0.8845], ["O", "1a", 0.0791, 0.4084, 0.167], ["O", "1a", 0.1013, 0.1907, 0.6771], ["O", "1a", 0.489, 0.9142, 0.6733], ["O", "1a", 0.4897, 0.0819, 0.1821], ["O", "1a", 0.7597, 0.5901, 0.6656], ["O", "1a", 0.7609, 0.6828, 0.1729]], "relaxed_in": "r²SCAN+U (U = 1 eV on V)", "before_relaxation": {"source": "a calculated one from the Alexandria database", "space_group": "R3", "cell": {"a": 5.257, "c": 14.169}, "sites": [["Mg", "3a", 0, 0, 0], ["Zr", "3a", 0, 0, 0.4981], ["V", "3a", 0, 0, 0.2099], ["V", "3a", 0, 0, 0.7064], ["O", "9b", 0.0414, 0.3574, 0.7769], ["O", "9b", 0.0422, 0.6819, 0.276]]}}, "notes_on_the_results": {"notes": ["The crystal's relaxation began in space group R3 with 10 atoms in the primitive cell, and didn't keep that symmetry.", "Through its 6 O, Mg shares a face with 1 V, edges with 3 V, and corners with 6 Zr and 3 V. Through its 6 O, Zr shares a face with 1 V, edges with 3 V, and corners with 6 Mg and 3 V. Through its 6 O, V1 shares a face with 1 Mg, edges with 3 Zr, and corners with 3 Mg and 6 V (V–O–V 136 to 139°). Through its 6 O, V2 shares a face with 1 Zr, edges with 3 Mg, and corners with 3 Zr and 6 V (V–O–V 136 to 139°).", "The formation energy is relative to hcp Mg, ω-Zr (not its usual form), V's fitted energy and O₂'s fitted energy.", "Against the structure on which the magnetic orders were first compared, the lowest one's relaxation strains the crystal by up to 1.4% and shifts atoms by up to 0.05 Å.", "Occupations of the d shells' natural orbitals, out of 1 for each spin, with U = 1 eV on V: V1, majority 0.97 × 2, 0.28, 0.22, 0.15 and minority 0.23, 0.20, 0.11, 0.08 × 2; V2, majority 0.98, 0.97, 0.28, 0.22, 0.15 and minority 0.23, 0.19, 0.10, 0.08, 0.07.", "The electrons with a U may settle in several states, and this is the lowest that a search found in this cell. The orbitals with a U have less symmetry than the starting structure, and the atoms were free to follow."]}, "run_times": {"relaxation_and_ground_state": ["The learned potential PET-OMat, first guess at the structure, which DFT may not use (10 atoms): 7 s on 4 vCPUs (AMD EPYC).", "r²SCAN+U single point, 35 runs: from 7 s (10 atoms, 5×5×5 k-mesh, light settings) to 47 s (20 atoms, 32 k-points, spin-polarised, light settings) on 4 vCPUs (AMD EPYC), summing to 14 min.", "r²SCAN+U single point, 14 runs (spin-polarised): from 13 s (10 atoms, 8×8×8 k-mesh) to 1.9 min (20 atoms, 256 k-points) on 16 vCPUs (AMD EPYC), summing to 10 min.", "r²SCAN+U search for the lowest filling of the orbitals, 3 runs (spin-polarised, light settings): from 27 s (10 atoms, 3×3×3 k-mesh) to 58 s (20 atoms, 18 k-points) on 4 vCPUs (AMD EPYC), summing to 2.3 min.", "r²SCAN+U relaxation, 10 runs (spin-polarised): from 15 s (10 atoms, 196 k-points, 6 steps) to 2.3 min (40 atoms, 24 k-points, 13 steps) on 16 vCPUs (AMD EPYC), summing to 8.8 min.", "r²SCAN+U single point with band energies, 2 runs (20 atoms, 256 k-points, spin-polarised): 49 s (bands at 46 k-points) and 68 s (bands at 132 k-points) on 16 vCPUs (AMD EPYC).", "Together these used 6.6 vCPU-hours."]}}